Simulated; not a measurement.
{"formula": "CaPt2InGe", "space_group": "P4/nmm", "property": "relaxed structure and formation energy", "method": {"name": "r²SCAN", "program": "our DFT code", "known_error": "On alloys and other crystals with few anions or none in our tests, it missed measured formation enthalpies by 0.05 eV per atom and volumes by 1.5% on average. Its competing phases and elements may have used any of our builds. Put on one zero, their energies agreed within 0.13 meV per atom in nine of ten, but about one magnetic run in fifty ended in another state."}, "notes": ["A learned potential took the relaxation's first steps, and DFT finished it. No distortion of lower symmetry was looked for, except any that an order of spins or orbitals brings, so the crystal may be unstable against one.", "The values with spin–orbit coupling rest on a further run, with no atom moved. All the others leave it out. In our tests on six compounds, our DFT code and VASP differed by 0.01 eV per atom on average in the coupling's effect on the formation energy.", "The hull is built from a list of measured and predicted phases of these elements, in the same method. Most of those were relaxed by a learned potential and then loosely by DFT, which in a few left the potential's cell as it was.", "In our tests the cohesive energies of 22 transition metals missed by 0.4 eV per atom on average, and a compound carries its elements' errors in proportion.", "The states at the Fermi level are averaged over about 0.1 eV.", "A label such as Pt1 counts that element's sites, in the structure's order.", "The formation energy is relative to fcc Ca, fcc Pt, tetragonal In and diamond Ge.", "Our list of phases has no other structure of this formula, so none was compared."], "structure": {"origin_choice": 2, "cell": {"a": 4.29, "c": 10.965}, "sites": [["Ca", "2c", 0.25, 0.25, 0.2341], ["Pt", "2a", 0.75, 0.25, 0], ["Pt", "2c", 0.25, 0.25, 0.6582], ["In", "2b", 0.75, 0.25, 0.5], ["Ge", "2c", 0.25, 0.25, 0.8787]], "relaxed_in": "r²SCAN", "before_relaxation": {"source": "a calculated one from the Open Quantum Materials Database", "space_group": "P4/nmm", "origin_choice": 2, "cell": {"a": 4.324, "c": 11.072}, "sites": [["Ca", "2c", 0.25, 0.25, 0.2346], ["Pt", "2a", 0.75, 0.25, 0], ["Pt", "2c", 0.25, 0.25, 0.6592], ["In", "2b", 0.75, 0.25, 0.5], ["Ge", "2c", 0.25, 0.25, 0.8792]]}}, "values": {"formation_energy_eV_per_atom": -0.847, "energy_above_hull_meV_per_atom": 0, "cohesive_energy_eV_per_atom": 4.79, "band_gap_eV": 0.0, "states_at_fermi_level_per_eV_per_atom": 0.49, "unenhanced_sommerfeld_coefficient_mJ_per_K2_per_mol_of_atoms": 1.15, "density_g_per_cm3": 10.17, "volume_Å3_per_atom": 20.18, "magnetic_order": "none", "formation_energy_with_spin_orbit_eV_per_atom": -0.822, "band_gap_with_spin_orbit_eV": 0.0, "states_at_fermi_level_with_spin_orbit_per_eV_per_atom": 0.5, "dimensions_of_bonding": 3, "is_polar": false, "nearest_neighbours_Å": {"Pt–Ge": 2.42, "Pt–In": 2.76, "Ca–Pt": 3.26}, "neighbours": {"Ca": "8 Pt (4 at 3.26 and 4 at 3.34 Å), 4 Ge at 3.28 Å and 4 In at 3.62 Å [1 more Ge at 3.90 Å]", "Pt1": "4 Ge at 2.52 Å, 4 Pt at 3.03 Å and 4 Ca at 3.34 Å", "Pt2": "1 Ge at 2.42 Å, 4 In at 2.76 Å and 4 Ca at 3.26 Å", "In": "4 Pt at 2.76 Å, 4 In at 3.03 Å and 4 Ca at 3.62 Å [distorted cuboctahedron]", "Ge": "5 Pt (1 at 2.42 and 4 at 2.52 Å) and 4 Ca at 3.28 Å [1 more Ca at 3.90 Å]"}, "lowest_mixture_of_other_formulas": [{"formula": "Ca4Pt7Ge6", "space_group": "Im-3m", "share_of_atoms": 0.405, "formation_energy_eV_per_atom": -0.893, "structure_is_by_analogy": true}, {"formula": "PtIn2", "space_group": "Fm-3m", "share_of_atoms": 0.3, "formation_energy_eV_per_atom": -0.608, "structure_is_from": "the Materials Project"}, {"formula": "Ca4Pt4Ge3", "space_group": "C2/c", "share_of_atoms": 0.209, "formation_energy_eV_per_atom": -1.022, "structure_is_by_analogy": true}, {"formula": "CaPt2", "space_group": "Fd-3m", "share_of_atoms": 0.086, "formation_energy_eV_per_atom": -1.024, "structure_is_from": "the Materials Project"}], "energy_above_that_mixture_meV_per_atom": -2}, "notes_on_the_results": {"notes": ["The relaxed crystal is itself among the listed phases, one from OQMD.", "No lower state came from starting with parallel or opposed spins."]}, "run_times": {"relaxation_and_ground_state": ["The learned potential PET-MAD, first guess at the structure, which DFT may not use (10 atoms): 12 s on 4 vCPUs (AMD EPYC).", "Our DFT code, r²SCAN single point, 9 runs (10 atoms): from 10 s (196 k-points, light settings) to 21 s (432 k-points) on 4 vCPUs (AMD EPYC), summing to 2.3 min.", "Our DFT code, r²SCAN single point, 3 runs (20 atoms, spin-polarised, light settings): from 15 s (96 k-points) to 21 s (100 k-points) on 16 vCPUs (AMD EPYC), summing to 54 s.", "Our DFT code, r²SCAN relaxation (10 atoms, 196 k-points, 5 steps): 9 s on 16 vCPUs (AMD EPYC).", "Our DFT code, r²SCAN single point with band energies (10 atoms, 256 k-points, bands at 121 k-points): 10 s on 16 vCPUs (AMD EPYC).", "Our DFT code, r²SCAN single point with density of states (10 atoms, 147 k-points, 1,176-point k-mesh for the density of states): 8 s on 16 vCPUs (AMD EPYC).", "Our DFT code, r²SCAN+SOC single point with density of states (10 atoms, 147 k-points, 1,176-point k-mesh for the density of states): 32 s on 16 vCPUs (AMD EPYC).", "Together these used 40 vCPU-minutes."]}}